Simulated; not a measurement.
{"formula": "Na4(SeO4)2·3H2O", "space_group": "Fdd2", "property": "effective masses", "method": {"name": "r²SCAN without spin–orbit coupling or phonons, as the bare bands' conductivity masses, averaged over each edge's carriers at 300 K", "program": "The DFT code and BoltzTraP2 26.3.1", "known_error": "We have no test on bands as narrow as its holes', whose masses depend strongly on the functional, and whose real carriers often hop as small polarons, while in our tests the electrons' masses of 12 semiconductors were 8% off HSE06's."}, "notes": ["A carrier's mass is the harmonic mean over directions.", "The distance to the next band is the least at one k-point, among the states within 0.1 eV of the edge.", "Values are capped at 50 mₑ. A heavier mass is only rough, and the interpolation's noise can make it far too light.", "Coordinates of k are in the reciprocal axes of the conventional cell.", "The remaining notes are on the crystal's structure and ground state.", "The gap in r²SCAN is typically 20 to 30% too narrow, by our tests."], "values": {"electron_mass_mₑ": 0.59, "electron_masses_by_direction_mₑ": {"along a": 0.55, "along c": 0.6, "along b": 0.61}, "electron_density_of_states_mass_mₑ": 0.58, "effective_density_of_conduction_states_at_300_K_per_cm3": 1.1e+19, "conduction_bottom_at": "Γ", "distance_to_the_next_conduction_band_eV": 0.25, "hole_mass_mₑ": 23, "hole_masses_by_direction_mₑ": {"along a": 12, "along c": 24, "along b": "over 50"}, "hole_density_of_states_mass_mₑ": 22, "effective_density_of_valence_states_at_300_K_per_cm3": 2.6e+21, "valence_top_at": "near k = (0.47, 0.84, 0.23)", "distance_to_the_next_valence_band_eV": 0.0}, "structure": {"cell": {"a": 8.61, "b": 35.125, "c": 6.745}, "sites": [["Na", "16b", 0.043, 0.2465, 0], ["Na", "16b", 0.0936, 0.3451, 0.8045], ["H", "16b", 0.0242, 0.0213, 0.4328], ["H", "16b", 0.0607, 0.1648, 0.7311], ["H", "16b", 0.0717, 0.1352, 0.8985], ["Se", "16b", 0.0109, 0.0619, 0.0634], ["O", "8a", 0, 0, 0.5228], ["O", "16b", 0.061, 0.3948, 0.5605], ["O", "16b", 0.1044, 0.0537, 0.2734], ["O", "16b", 0.1156, 0.2181, 0.2917], ["O", "16b", 0.1172, 0.3972, 0.0436], ["O", "16b", 0.1127, 0.3067, 0.1309]], "relaxed_in": "r²SCAN", "starting_structure": "a measured one from the Crystallography Open Database"}, "ground_state": {"method": "r²SCAN", "program": "dft", "energy_above_hull_meV_per_atom": 0, "magnetic_order": "none"}, "notes_on_the_results": {"notes": ["The valence band comes within 0.02 eV of its top at Γ too.", "Holes, whose edge lies at a point near k = (0.47, 0.84, 0.23): 12.4 mₑ along a, 23.6 along c and 140 along b, with a harmonic mean of 23.1. Their band comes within 0.02 eV of that edge at Γ, where the gap counts as direct. Their density-of-states mass, with all bands and valleys, is 22.0 mₑ. At the edge's own wavevector, the next band lies 0.08 eV lower. Among the states within 0.1 eV of the edge, that vertical distance falls to zero."]}, "run_times": {"this_property": ["r²SCAN single point with band energies, 6 runs (46 atoms, 25 k-points): from 23 s (bands at 32 k-points) to 2.4 min (bands at 320 k-points) on 16 vCPUs (AMD EPYC), summing to 8.2 min.", "r²SCAN single point with band energies (46 atoms, 25 k-points, bands at 1 k-point): 16 s on 4 vCPUs (AMD EPYC).", "BoltzTraP2, band interpolation and Boltzmann transport (46 atoms, 14 bands, 405 irreducible k-points): 12 s on 4 vCPUs (AMD EPYC).", "Together these used 2.2 vCPU-hours."]}}